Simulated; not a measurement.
{"title": "On β-ZrF₄(100), In(CH₃)₃ hands one CH₃ to one Zr atom, and leaves with one of the surface's halogen atoms", "sort": "barrier of a ligand exchange", "process": "A model of a step in thermal atomic layer etching. Materials and reagents are varied systematically, so this pair needn't be a known or workable etch.", "equation": "F* + In(CH₃)₃ → CH₃* + InF(CH₃)₂", "notation": "A star marks what is bound to the surface. Each gas is the one written molecule, though some would condense or form dimers, as those of Al and Ga do strongly.", "surface": "β-ZrF₄(100). The reacting atom is one of the top Zr atoms, chosen for its low coordination. It starts with 6 F as neighbours, of which 1 F is terminal. Only paths that hand the ligand to that atom were searched.", "series": [{"series": "On fluorides and fluorinated surfaces, In(CH₃)₃ hands one CH₃ to a metal atom, and leaves with one of the surface's halogen atoms", "what_changes": "the surface", "here": "β-ZrF₄(100)"}, {"series": "On surfaces of ZrF₄, In(CH₃)₃ hands one CH₃ to a metal atom, and leaves with one of the surface's halogen atoms", "what_changes": "the face or the site", "here": "β-ZrF₄(100)"}, {"series": "On β-ZrF₄(100), a reagent hands one CH₃ to one Zr atom, and leaves with one of the surface's halogen atoms", "what_changes": "the reagent", "here": "In(CH₃)₃"}, {"series": "On β-ZrF₄(100), M(CH₃)₃ hands one CH₃ to one Zr atom, and leaves with one of the surface's halogen atoms", "what_changes": "the central atom M", "here": "In"}], "method": {"slab": "The slab was cut from the crystal, at r²SCAN+rVV10's lattice, as a stoichiometric and nonpolar one whose ending the learned potential PET-MAD chose. Both its sides were relaxed in r²SCAN+rVV10 before its lowest atoms were held. For this record DFT relaxed all but the 54 held atoms of the slab's 160 (Zr₃₂F₁₂₈), in a periodic cell of 12.59 by 12.59 Å at 75° (1.54 nm²) that is 30 Å high.", "dft": "Plane-wave PAW DFT, with a cutoff of 570 eV (around which the plane waves fade out), the Γ point alone, Gaussian smearing of 0.02 eV and a dipole correction. Each gas is one molecule in a box, at the same cutoff. Structures were converged on r²SCAN+rVV10's own forces, to 0.03 eV/Å unless a doubt says otherwise, by our optimiser, in which a learned potential only chooses the next point. Each energy is then a single point with a search for lower electronic states, magnetic ones included. The values in HSE06-D3(BJ), rev-vdW-DF2, RPBE and ωB97M-V are such single points on r²SCAN+rVV10's structures, and not those methods' own minima or saddles. RPBE has no dispersion term, so can put a state that dispersion binds, as it does a large adsorbed molecule, far too high.", "search": "Paths were searched with the potential PET-MAD (PET-MAD-S 1.6, learned from r²SCAN without spin), with D3(BJ) added. From 45 choices of reacting atoms it relaxed 224 poses with the bonds half made, tried to climb from 44 of them to saddles, and drove the bonds from 52 other starts, and found 48 paths, repeats included. The choices were of these sorts: In goes to a terminal F of the same Zr atom; In goes to a terminal F that isn't bonded to that Zr atom; In goes to a bridging F of the same Zr atom; In goes to a bridging F that isn't bonded to that Zr atom. 4 of the lowest paths were then tried in the DFT run that gave the path that was first chosen. Each saddle has a negative curvature in DFT, and was followed down on both sides. A lower path, or another reaction altogether, may exist. Any barrier between the gas and the path's start wasn't searched for in DFT. Where a path's products lie above its saddle, it was ranked mostly by their energy in the potential. The potential also searched for deeper bound states, from about 30 starts in which the ligand had already passed. In r²SCAN+rVV10, none had a rise to the products over 0.1 eV above the path's largest. The saddle is too flat for the usual search. So DFT relaxed several points across the route, of which it's the highest, and its curvature of -0.02 eV/Å² is from their energies.", "zero_point_terms": "They are harmonic, from the vibrations of 20 atoms at and around the reacting bonds, with all the others held.", "warnings": "The optimiser's points go through the program's interface for dynamics, which can warn of a trajectory's energy whenever the search jumps to an unrelated structure. A real change of electronic state at a given structure shows against its single point, and is then listed as a doubt."}, "known_errors": ["This sort missed our check against the temperatures at which chlorosilanes begin to exchange Cl for F on fluoride powders, which tests only an order. Over 14 cases, the path's highest point over the free reagent in r²SCAN+rVV10 put 16 of 22 like pairs (73%) in the measured order, where the mark was 75% and chance gives 50%. No other reagent or sort of surface was tested. Si(CH₃)₄, which doesn't react, lay above SiCl₄ on 5 of the 5 fluorides that have both values, where the mark was 5 of 6. No single step's measured barrier was found.", "A search with twice the effort and another seed led DFT to a highest saddle or a product over 0.1 eV lower in 8 of 28 repeated cases (by up to 1.19 eV), and to another sort of outcome in 3. On bare oxides alone, it found a lower one in 4 of 7. A finer k-mesh changed 14 cases' energies by 0.003 eV on average (0.4% of their mean size), and by at most 0.01.", "Molecules and crystals passed our check of the changes between like cases, against measured or tabulated enthalpies, which include the vibrations that these energies lack. r²SCAN+rVV10's mean errors, with their shares of the enthalpies' mean size, were 0.17 eV (5%) for 19 sublimations of halides, 0.10 eV (9%) for 13 gaseous dimers and adducts, 0.31 eV (33%) for 9 gas reactions that each exchange two to four F for Cl (half of it from InF₃ alone) and 0.33 eV (35%) for 4 reactions that form gaseous acetylacetonates. In the first two groups its values mostly lie above the enthalpies. On r²SCAN+rVV10's structures the four shares were 4, 8, 50 and 52% in HSE06-D3(BJ); 11, 10, 39 and 46% in rev-vdW-DF2; 43, 42, 41 and 53% in RPBE; 4, 5, 35 and 24% in ωB97M-V.", "Energies are electronic ones, extrapolated to no smearing, with no zero-point, thermal or entropy terms and no spin–orbit coupling. They hold for this slab and coverage, and the slab's size wasn't varied for this case."], "doubts": ["Some of these results are doubtful; see the notes after them."], "reacting_bonds": {"site_and_mechanism": "In goes to a terminal F of the same Zr atom", "bonds_to_form": ["C166–Zr25", "In161–F143"], "bonds_to_break": ["In161–C166"], "bonds_free_to_break_or_stay": ["F143–Zr25"]}, "outcome": "One saddle was found on the path. The step's largest rise is from the path's end to the products apart. ", "values": [{"quantity": "barrier", "definition": "The energy of the saddle less that of the path's start.", "eV": {"r²SCAN+rVV10": 0.05, "HSE06-D3(BJ)": 0.03, "rev-vdW-DF2": 0.05, "RPBE": 0.0, "ωB97M-V": 0.03}, "agreement": "The slab's 4 methods with dispersion span 0.02 eV.", "zero_point_term_to_add_eV": {"r²SCAN+rVV10": -0.02}}, {"quantity": "saddle's energy from the gas", "definition": "The energy of the saddle less that of the reactants apart. It's negative where the saddle lies below the gas's level.", "eV": {"r²SCAN+rVV10": -1.18, "HSE06-D3(BJ)": -1.07, "rev-vdW-DF2": -0.85, "RPBE": 0.17, "ωB97M-V": -1.1}, "agreement": "The slab's 4 methods with dispersion agree on the sign, and span 0.33 eV, or 28% of r²SCAN+rVV10's value. RPBE, without dispersion, has the opposite sign to r²SCAN+rVV10.", "zero_point_term_to_add_eV": {"r²SCAN+rVV10": 0.07}}, {"quantity": "reverse barrier", "definition": "The energy of the saddle less that of the path's end.", "eV": {"r²SCAN+rVV10": 0.24, "HSE06-D3(BJ)": 0.24, "rev-vdW-DF2": 0.2, "RPBE": 0.17, "ωB97M-V": 0.25}, "agreement": "The slab's 4 methods with dispersion span 0.05 eV, or 21% of r²SCAN+rVV10's value.", "zero_point_term_to_add_eV": {"r²SCAN+rVV10": 0.0}}, {"quantity": "largest rise", "definition": "Each method's own largest rise from one state to a later one, between the reactants and the products, among the states that it calculated. In r²SCAN+rVV10 it's from the path's end to the products apart.", "eV": {"r²SCAN+rVV10": 2.46, "HSE06-D3(BJ)": 2.35, "rev-vdW-DF2": 2.11, "RPBE": 1.17, "ωB97M-V": 2.45}, "agreement": "The slab's 4 methods with dispersion span 0.35 eV, or 14% of r²SCAN+rVV10's value.", "zero_point_term_to_add_eV": {"r²SCAN+rVV10": -0.09}}, {"quantity": "adsorption energy", "definition": "The energy of the path's start less that of the reactants apart. It's negative where the gas binds. That state is a chemically bound adduct, with In161–F143 formed. Only places near the reacting sites were searched.", "eV": {"r²SCAN+rVV10": -1.24, "HSE06-D3(BJ)": -1.1, "rev-vdW-DF2": -0.9, "RPBE": 0.16, "ωB97M-V": -1.13}, "agreement": "The slab's 4 methods with dispersion agree on the sign, and span 0.34 eV, or 27% of r²SCAN+rVV10's value. RPBE, without dispersion, has the opposite sign to r²SCAN+rVV10.", "zero_point_term_to_add_eV": {"r²SCAN+rVV10": 0.09}}, {"quantity": "reaction energy", "definition": "The energy of the products apart less that of the reactants apart. It's negative where the step releases energy. The surface after was relaxed from this path's end, and may not be in its lowest form.", "eV": {"r²SCAN+rVV10": 1.03, "HSE06-D3(BJ)": 1.04, "rev-vdW-DF2": 1.06, "RPBE": 1.17, "ωB97M-V": 1.1}, "agreement": "The slab's 4 methods with dispersion agree on the sign, and span 0.07 eV, or 7% of r²SCAN+rVV10's value. RPBE, without dispersion, has the same sign as r²SCAN+rVV10.", "zero_point_term_to_add_eV": {"r²SCAN+rVV10": -0.02}}, {"quantity": "reaction energy before anything leaves", "definition": "The energy of the path's end less that of the reactants apart.", "eV": {"r²SCAN+rVV10": -1.43, "HSE06-D3(BJ)": -1.3, "rev-vdW-DF2": -1.05, "RPBE": 0.0, "ωB97M-V": -1.35}, "agreement": "The slab's 4 methods with dispersion agree on the sign, and span 0.38 eV, or 27% of r²SCAN+rVV10's value.", "zero_point_term_to_add_eV": {"r²SCAN+rVV10": 0.07}}, {"quantity": "desorption energy of what leaves", "definition": "The energy of the products apart less that of the path's end. It includes the surface's relaxation afterwards, and no barrier to it was searched for.", "eV": {"r²SCAN+rVV10": 2.46, "HSE06-D3(BJ)": 2.35, "rev-vdW-DF2": 2.11, "RPBE": 1.17, "ωB97M-V": 2.45}, "agreement": "The slab's 4 methods with dispersion agree on the sign, and span 0.35 eV, or 14% of r²SCAN+rVV10's value. RPBE, without dispersion, has the same sign as r²SCAN+rVV10.", "zero_point_term_to_add_eV": {"r²SCAN+rVV10": -0.09}}], "rate_constants": {"about": "log₁₀ of rates in s⁻¹ over one saddle at one site, by harmonic transition-state theory. Each takes its method's energies, and r²SCAN+rVV10's quantum vibrations of the atoms that the zero-point terms cover, with those under 50 cm⁻¹ raised to that. The spread is that of the methods with dispersion. It isn't the whole error, since tunnelling, other paths, anharmonic motion and the other atoms' entropy are left out. None is given where a barrier is too low for the theory, or from a molecule that the method binds by under 3kT. They haven't been checked against measurements, and aren't rates of growth or etching.", "tables": [{"of": "From the gas over the saddle. It's for a free site and an ideal gas at 1 Torr, and holds while adsorbed molecules mostly desorb again. None is given where they would mostly fill the site. The products lie above this saddle, so the whole step can be far slower.", "rates": [{"celsius": 350, "log10_per_second": {"r²SCAN+rVV10": null, "HSE06-D3(BJ)": null, "rev-vdW-DF2": 4.5, "RPBE": -3.7, "ωB97M-V": null}}]}, {"of": "From the path's start over the saddle. The molecule can desorb instead, so this doesn't rank gases by how readily they react. The products lie above this saddle, so the whole step can be far slower.", "rates": [{"celsius": 150, "log10_per_second": {"r²SCAN+rVV10": 11.7, "HSE06-D3(BJ)": null, "rev-vdW-DF2": 11.7, "RPBE": null, "ωB97M-V": null}}, {"celsius": 250, "log10_per_second": {"r²SCAN+rVV10": 11.8, "HSE06-D3(BJ)": null, "rev-vdW-DF2": 11.8, "RPBE": null, "ωB97M-V": null}}, {"celsius": 350, "log10_per_second": {"r²SCAN+rVV10": 11.9, "HSE06-D3(BJ)": null, "rev-vdW-DF2": 11.9, "RPBE": null, "ωB97M-V": null}}]}, {"of": "Backwards from the path's end over the saddle. The molecule can desorb instead, so this doesn't rank gases by how readily they react.", "rates": [{"celsius": 150, "log10_per_second": {"r²SCAN+rVV10": 9.1, "HSE06-D3(BJ)": 9.2, "rev-vdW-DF2": 9.6, "RPBE": 10.0, "ωB97M-V": 9.0}, "spread_in_decades": 0.6}, {"celsius": 250, "log10_per_second": {"r²SCAN+rVV10": 9.7, "HSE06-D3(BJ)": 9.7, "rev-vdW-DF2": 10.1, "RPBE": 10.4, "ωB97M-V": 9.6}, "spread_in_decades": 0.5}, {"celsius": 350, "log10_per_second": {"r²SCAN+rVV10": 10.0, "HSE06-D3(BJ)": 10.1, "rev-vdW-DF2": 10.4, "RPBE": 10.7, "ωB97M-V": 10.0}, "spread_in_decades": 0.4}]}]}, "notes": ["The bond In161–F143 is already made at the path's start, so the reagent is chemically bound there, and any barrier to that bond's forming is unknown."], "states": {"about": "All of these are r²SCAN+rVV10's, unless a key names another method. An atom's number is its place in the cell, and a bonded neighbour is any atom within about 1.3 times the sum of the covalent radii, which at a saddle can be a mere contact. Energies count from the surface before the step, with any arriving gas far away. An imaginary wavenumber is from DFT's curvature along a direction that the optimiser's model gave, so its size is a lower limit. Stiff vibrations are the harmonic ones above 1300 cm⁻¹, of the atoms around the reacting bonds alone. A slab's gap and edges are those of the whole thin slab at its k-points, surface states and underside included, so they aren't the material's own. Where a molecule has no bound empty level, its LUMO is a state of its box. The dipole is the whole cell's, and is positive where its positive end is on top.", "in_order": [{"state": "the surface before the step", "is": "a minimum", "lengths_Å": {"F143–Zr25": 1.88}, "bonded_neighbours_Å": {"Zr25": "F143 1.88, F133 2.02, F110 2.03, F119 2.04, F124 2.05, F116 2.12", "F143": "Zr25 1.88"}, "bader_charges_e": {"Zr25": 2.88, "F143": -0.65}, "gap_eV": {"r²SCAN+rVV10": 5.56, "HSE06-D3(BJ)": 7.06}, "band_edges_from_the_vacuum_eV": {"r²SCAN+rVV10": {"highest_filled": -10.82, "lowest_empty": -5.26}, "HSE06-D3(BJ)": {"highest_filled": -11.98, "lowest_empty": -4.92}}, "dipole_e_Å": 0.01}, {"state": "the arriving gas", "is": "a molecule of InC₃H₉", "lengths_Å": {"In161–C166": 2.17}, "bonded_neighbours_Å": {"In161": "C162 2.17, C166 2.17, C170 2.17", "C166": "H169 1.09, H168 1.09, H167 1.09, In161 2.17"}, "bader_charges_e": {"In161": 1.23, "C166": -0.38}, "homo_lumo_gap_eV": {"r²SCAN+rVV10": 4.75, "HSE06-D3(BJ)": 5.39}}, {"state": "the path's start", "is": "a minimum", "energy_eV": -1.24, "lengths_Å": {"C166–Zr25": 2.36, "In161–F143": 2.25, "In161–C166": 2.52, "F143–Zr25": 2.0}, "bonded_neighbours_Å": {"Zr25": "F143 2.00, F133 2.07, F110 2.08, F116 2.08, F119 2.08, F124 2.13, C166 2.36", "F143": "Zr25 2.00, In161 2.25", "In161": "C170 2.12, C162 2.13, C166 2.52, F143 2.25", "C166": "H167 1.09, H168 1.10, H169 1.11, Zr25 2.36, In161 2.52"}, "bader_charges_e": {"Zr25": 2.8, "F143": -0.74, "In161": 1.35, "C166": -0.55, "sum over the atoms from the gas": 0.29}, "gap_eV": {"r²SCAN+rVV10": 3.08, "HSE06-D3(BJ)": 3.97}, "dipole_e_Å": 0.99}, {"state": "the saddle", "is": "a saddle", "energy_eV": -1.18, "lengths_Å": {"C166–Zr25": 2.29, "In161–F143": 2.19, "In161–C166": 2.78, "F143–Zr25": 2.04}, "angles_deg": {"In161–C166–Zr25": 90, "F143–Zr25–C166": 84, "C166–In161–F143": 70, "Zr25–F143–In161": 116}, "imaginary_wavenumber_per_cm": 21, "bonded_neighbours_Å": {"Zr25": "F143 2.04, F110 2.07, F133 2.07, F119 2.08, F116 2.12, F124 2.15, C166 2.29", "F143": "Zr25 2.04, In161 2.19", "In161": "C170 2.12, C162 2.12, F143 2.19", "C166": "H167 1.09, H168 1.10, H169 1.10, Zr25 2.29"}, "bader_charges_e": {"Zr25": 2.78, "F143": -0.75, "In161": 1.38, "C166": -0.52}, "gap_eV": {"r²SCAN+rVV10": 3.1, "HSE06-D3(BJ)": 4.1}, "dipole_e_Å": 1.07}, {"state": "the path's end", "is": "a minimum", "energy_eV": -1.43, "lengths_Å": {"C166–Zr25": 2.22, "In161–F143": 2.24, "In161–C166": 3.85, "F143–Zr25": 2.05}, "bonded_neighbours_Å": {"Zr25": "F143 2.05, F110 2.08, F119 2.09, F133 2.09, F116 2.18, F124 2.19, C166 2.22", "F143": "Zr25 2.05, In161 2.24", "In161": "C170 2.11, C162 2.12, F143 2.24, F146 2.33", "C166": "H168 1.09, H169 1.10, H167 1.10, Zr25 2.22"}, "bader_charges_e": {"Zr25": 2.74, "F143": -0.76, "In161": 1.43, "C166": -0.45}, "gap_eV": {"r²SCAN+rVV10": 2.42, "HSE06-D3(BJ)": 3.45}, "dipole_e_Å": 0.79, "other_bonds_since_the_reactants": "F146–In161 formed"}, {"state": "the surface after the step", "is": "a minimum", "lengths_Å": {"C166–Zr25": 2.17}, "stiff_vibrations_per_cm": [1390, 1400, 2978, 3058, 3099], "bonded_neighbours_Å": {"Zr25": "F133 2.03, F119 2.03, F124 2.05, F110 2.06, F116 2.15, C166 2.17", "C166": "H169 1.09, H167 1.10, H168 1.10, Zr25 2.17"}, "bader_charges_e": {"Zr25": 2.72, "C166": -0.54}, "gap_eV": {"r²SCAN+rVV10": 2.81, "HSE06-D3(BJ)": 3.86}, "band_edges_from_the_vacuum_eV": {"r²SCAN+rVV10": {"highest_filled": -7.84, "lowest_empty": -5.04}, "HSE06-D3(BJ)": {"highest_filled": -8.55, "lowest_empty": -4.69}}, "dipole_e_Å": 0.19}, {"state": "the leaving gas", "is": "a molecule of InC₂H₆F", "lengths_Å": {"In161–F143": 1.99}, "bonded_neighbours_Å": {"F143": "In161 1.99", "In161": "F143 1.99, C170 2.13, C162 2.13"}, "bader_charges_e": {"F143": -0.77, "In161": 1.41}, "homo_lumo_gap_eV": {"r²SCAN+rVV10": 5.31, "HSE06-D3(BJ)": 6.0}}]}, "structures": {"about": "Positions in Å of the reacting groups and the atoms that hold them, with the vacuum along +z. The minima and saddles are r²SCAN+rVV10's. The slab is periodic in its plane, so two bonded atoms may be printed a cell apart.", "the path's start": "Zr25 15.17 11.86 17.94; F110 17.06 11.00 18.13; F116 16.03 12.88 16.33; F119 13.26 11.71 17.14; F124 15.29 10.36 16.42; F133 14.29 13.72 18.18; F143 14.42 10.37 19.04; F146 12.20 7.22 18.92; In161 14.88 10.97 21.15; C162 13.10 12.06 21.57; H163 12.26 11.37 21.61; H164 13.19 12.58 22.53; H165 12.93 12.78 20.78; C166 16.11 12.77 19.90; H167 15.61 13.56 20.46; H168 16.96 12.38 20.47; H169 16.65 13.34 19.11; C170 16.40 9.56 21.58; H171 16.21 8.67 20.97; H172 17.37 9.97 21.31; H173 16.40 9.29 22.63", "the saddle": "Zr25 15.16 11.81 17.98; F110 17.07 11.03 18.12; F116 16.06 12.91 16.41; F119 13.23 11.82 17.20; F124 15.28 10.40 16.36; F133 14.49 13.75 18.29; F143 14.35 10.13 18.79; F146 12.35 7.35 18.94; In161 14.35 10.01 20.98; C162 12.72 11.22 21.57; H163 11.81 10.63 21.59; H164 12.92 11.62 22.57; H165 12.59 12.04 20.87; C166 15.75 12.26 20.14; H167 15.05 12.82 20.77; H168 16.34 11.56 20.76; H169 16.52 13.00 19.85; C170 15.78 8.48 21.26; H171 15.63 7.71 20.50; H172 16.78 8.90 21.14; H173 15.68 8.06 22.26", "the path's end": "Zr25 15.14 11.79 18.04; F110 17.10 11.09 18.15; F116 16.05 12.93 16.42; F119 13.24 11.80 17.17; F124 15.32 10.35 16.41; F133 14.49 13.77 18.28; F143 14.29 10.11 18.84; F146 12.62 7.45 18.98; In161 13.60 8.86 20.56; C162 11.80 9.73 21.27; H163 10.99 9.48 20.59; H164 11.60 9.34 22.26; H165 11.90 10.82 21.30; C166 15.55 12.16 20.19; H167 14.61 12.41 20.69; H168 16.01 11.30 20.68; H169 16.23 13.02 20.31; C170 15.39 7.80 20.96; H171 15.59 7.10 20.16; H172 16.21 8.50 21.03; H173 15.28 7.26 21.90"}, "notes_on_the_results": {"doubts": ["Another proposed path, which might be lower, came to nothing in DFT. The path has a hump, at which no saddle was found.", "At the saddle none of the step's own bonds is clearly forming or breaking: each is either well beyond a bond's length or little changed by the unstable mode, in which H173 moves most. So it's either a very loose saddle or that of another motion on the way, such as a group's turning. Values that rest on it are this path's, and a better path may lie lower."]}, "run_times": ["search for a molecule's low forms with the learned potential OrbMol-v2, 2 runs (10 to 13 atoms): 16 to 18 s each on 8 vCPUs (AMD EPYC).", "search for the step's paths with the learned potential PET-MAD and D3(BJ) (173 atoms): 15,764 s on 16 vCPUs (AMD EPYC).", "r²SCAN+rVV10 relaxation, with the learned potential PET-MAD choosing the steps, 17 runs (160 to 173 atoms): 44 to 547 s each on 16 vCPUs (AMD EPYC, AMD EPYC 9755, Intel Xeon, Intel Xeon 6975P-C).", "r²SCAN+rVV10 single point, with a search for lower electronic states, 23 runs (160 to 173 atoms): 111 to 367 s each on 16 vCPUs (AMD EPYC, AMD EPYC 9755, Intel Xeon, Intel Xeon 6975P-C).", "r²SCAN+rVV10 relaxation of a molecule in the DFT code, with the learned potential PET-MAD choosing the steps, 3 runs (10 to 13 atoms): 26 to 37 s each on 8 vCPUs (AMD EPYC, AMD EPYC 9755).", "r²SCAN+rVV10 single point of a molecule in the DFT code, with a search for lower electronic states, 5 runs (10 to 13 atoms): 27 to 58 s each on 8 vCPUs (AMD EPYC, Intel Xeon).", "r²SCAN+rVV10 search for saddles and their ends in the DFT code, with the learned potential PET-MAD choosing the steps (173 atoms): 20,883 s on 16 vCPUs (Intel Xeon).", "rev-vdW-DF2 single point of a molecule in the DFT code, with a search for lower electronic states, 4 runs (10 to 13 atoms): 19 to 43 s each on 8 vCPUs (AMD EPYC).", "RPBE single point of a molecule in the DFT code, with a search for lower electronic states, 4 runs (10 to 13 atoms): 10 to 28 s each on 8 vCPUs (AMD EPYC).", "HSE06-D3(BJ) single point of a molecule in the DFT code, with a search for lower electronic states, 3 runs (10 to 13 atoms): 25 to 63 s each on 8 vCPUs (AMD EPYC).", "ωB97M-V single point of a molecule in the DFT code, with a search for lower electronic states, 2 runs (10 to 13 atoms): 60 to 87 s each on 8 vCPUs (AMD EPYC).", "rev-vdW-DF2 single point, with a search for lower electronic states, 4 runs (160 to 173 atoms): 52 to 131 s each on 16 vCPUs (AMD EPYC, Intel Xeon).", "RPBE single point, with a search for lower electronic states, 4 runs (160 to 173 atoms): 42 to 95 s each on 16 vCPUs (AMD EPYC).", "HSE06-D3(BJ) single point, with a search for lower electronic states, 3 runs (160 to 163 atoms): 20 to 26 s each on one H200.", "ωB97M-V single point, with a search for lower electronic states, 3 runs (160 to 163 atoms): 55 to 64 s each on one H200.", "rev-vdW-DF2 single points on 4 structures in the DFT code, with a search for lower electronic states, 2 runs (173 atoms): 287 to 526 s each on 16 vCPUs (AMD EPYC).", "RPBE single points on 4 structures in the DFT code, with a search for lower electronic states, 2 runs (173 atoms): 238 to 869 s each on 16 vCPUs (AMD EPYC, Intel Xeon Platinum 8488C).", "HSE06-D3(BJ) single points on 4 structures in the DFT code, with a search for lower electronic states, 2 runs (173 atoms): 105 to 109 s each on one H100.", "ωB97M-V single points on 4 structures in the DFT code, with a search for lower electronic states, 2 runs (173 atoms): 255 to 300 s each on one H100.", "r²SCAN+rVV10 force constants by finite differences in the DFT code, 9 runs (160 to 173 atoms): 465 to 2,668 s each on 16 vCPUs (AMD EPYC, Intel Xeon).", "r²SCAN+rVV10 force constants by finite differences in the DFT code, 2 runs (10 to 13 atoms): 319 to 560 s each on 8 vCPUs (AMD EPYC).", "search for bound states with the learned potential PET-MAD and D3(BJ), 2 runs (173 atoms): 518 to 683 s each on 16 vCPUs (AMD EPYC).", "HSE06-D3(BJ) single point, with a search for lower electronic states (173 atoms): 23 s on one H100.", "ωB97M-V single point, with a search for lower electronic states (173 atoms): 70 s on one H100.", "r²SCAN+rVV10 search for a saddle and its ends in the DFT code, with the learned potential PET-MAD choosing the steps (173 atoms): 3,920 s on 16 vCPUs (Intel Xeon).", "search for low forms with the learned potential PET-MAD and D3(BJ) (163 atoms): 2,738 s on 16 vCPUs (AMD EPYC).", "r²SCAN+rVV10 relaxation of a molecule in the DFT code, with the learned potential OrbMol-v2 choosing the steps, 2 runs (10 to 13 atoms): 21 to 29 s each on 16 vCPUs (AMD EPYC).", "HSE06-D3(BJ) single point of a molecule in the DFT code, with a search for lower electronic states (13 atoms): 15 s on one H200.", "ωB97M-V single point of a molecule in the DFT code, with a search for lower electronic states, 2 runs (10 to 13 atoms): 16 to 29 s each on one H200.", "a run of the DFT code that needed more memory (10 atoms): 86 s on 8 vCPUs (AMD EPYC)."]}